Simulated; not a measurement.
{"molecule": "SiF(SH)", "what": "The cross section and rate for the ionisation of fluoro(sulfanyl)silicon by electrons, with its polarisability, in the gas", "formula": "HFSSi", "ligands": {"SH": "sulfanyl"}, "about": "Each species is calculated as one molecule in vacuum, in its lowest form found. Molecules are chosen to fill series, and some have never been made.", "series": ["The ions of Si(SH)X, in the gas", "The ions of SiFX, in the gas", "The ions of SiFₙ(SH), in the gas", "The ions of SiF₂₋ₙ(SH)ₙ, in the gas"], "method": {"structure": "The lowest form found of the neutral, a singlet, from starts that the learned potential OrbMol-v2 proposed. It was relaxed in ωB97X-D3(BJ), in PySCF.", "cross_section": "The binary-encounter-Bethe (BEB) model of Kim and Rudd (Phys. Rev. A 50, 3954), a formula with no fitted constant, on the binding and kinetic energies of Hartree–Fock orbitals from PySCF 2.15.1. Those are in def2-TZVP. The level with the largest share (95%) of the orbital that ωB97X-D3(BJ)'s ion lacks is moved to ωB97M-V's vertical ionisation energy, as is any that lies above that, and the others keep Hartree–Fock's energies, which are often too deep. The rates depend strongly on those levels, so they're rougher than the peak. It's the total over all the ions that a collision gives, but leaves out excitation followed by autoionisation. Orbitals of like energies are listed together. Atoms beyond Ne have that basis uncontracted, and SBKJC core potentials, after Huo and Kim (Chem. Phys. Lett. 319, 576). Ionisation from those cores is left out.", "on_G₀W₀'s_levels": "The same sum, on ωB97X-D3(BJ)'s orbitals in that basis, with their binding energies from PySCF's G₀W₀ (density-fitted, by analytic continuation), and with no level moved. Each estimates a band of the photoelectron spectrum, without spin–orbit coupling, though beyond about 20 eV a real band often breaks up into satellites. Levels that DFT puts deeper than 40 eV only keep DFT's energies, and are marked so. A level's make-up is Löwdin's, in the free atoms' orbitals.", "dipole_and_polarisability": "ωB97M-V without its VV10 term, in PySCF, with all electrons in x2c-TZVPPall and diffuse functions. The polarisability is the electronic part alone, from the dipole in small static fields."}, "checks_against_measurements": ["On 13 measured peak cross sections of main-group molecules (etchants, CO2 and halides of Si, Ga, Ge and Sn), BEB on Hartree–Fock's levels is off by a mean of 1.54 Å² (20.6%), and it misses the limits that were set beforehand (20% in values, 50% in their differences, and 85% of those with the right sign). Its mean signed error is -9.8%, and its largest is 3.71 Å². Its differences between related molecules are 38% off, and 10 of the 11 that are clearly not zero have the right sign. On those 13, BEB on G₀W₀'s levels is off by 22.7%, and misses the limits too. On 7 more (alcohols, oxides of nitrogen and C2H2), which are too few to judge, the two are off by 12.5% and 20.6%, or 16.1% and 19.5% with a rough value for SiMe4.", "The rates, and the cross sections away from the peak, aren't checked.", "On 240 measured photoelectron bands up to 20 eV, of 50 small closed-shell molecules with no metal (matched in order), G₀W₀ is off by a mean of 0.24 eV (1.6%) and at most 1.0 eV, which passes the limit of 3% that was set beforehand. On 58 measured first bands of closed shells, many with heavy atoms, G₀W₀ is off by a mean of 0.15 eV (1.3%) and at most 0.5 eV, which passes the limit of 3% that was set beforehand. Radicals' aren't checked.", "On 16 measured polarisabilities (of hydrides, halides, three metallocenes and OsO4), ωB97M-V is off by a mean of 0.31 Å³ (3.6%), which passes the limit of 6% that was set beforehand, as do its trends. It had no case like this one, so this counts as unchecked."], "vertical_ionisation_energy_eV": {"ωB97M-V": 9.67, "PBE0-D3(BJ)": 9.55, "r²SCAN-D4": 9.43, "B2GP-PLYP-D3(BJ)": 9.59, "CCSD(T)": 9.72}, "Hartree–Fock_orbitals_[binding_eV,kinetic_eV,electrons]": [[9.7, 18.3, 2, "moved to the ionisation energy"], [11.0, 17.7, 2], [14.4, 18.5, 2], [15.4, 30.2, 2], [18.3, 77.1, 4], [20.6, 66.9, 2], [26.9, 12.0, 2], [43.3, 102.6, 2], [715.5, 1013.4, 2]], "BEB_cross_section_Å²": {"10 eV": 0.0619, "12 eV": 0.592, "15 eV": 1.57, "20 eV": 3.31, "30 eV": 5.69, "50 eV": 7.45, "70 eV": 7.72, "100 eV": 7.4, "200 eV": 5.77, "500 eV": 3.37, "1000 eV": 2.04}, "its_peak": {"eV": 68, "Å²": 7.73}, "BEB_rate_coefficient_for_Maxwellian_electrons_m³_per_s": {"kT = 2 eV": {"value": 2.8e-16, "with_the_methods'_highest_and_lowest_ionisation_energies": [2.7e-16, 3.1e-16]}, "kT = 3 eV": {"value": 2.1e-15, "with_the_methods'_highest_and_lowest_ionisation_energies": [2.1e-15, 2.2e-15]}, "kT = 5 eV": {"value": 1.2e-14, "with_the_methods'_highest_and_lowest_ionisation_energies": [1.2e-14, 1.3e-14]}, "kT = 10 eV": {"value": 5.9e-14, "with_the_methods'_highest_and_lowest_ionisation_energies": [5.9e-14, 6.1e-14]}}, "on_G₀W₀'s_levels": {"G₀W₀_levels_[binding_eV,kinetic_eV,electrons,make-up]": [[9.8, 21.2, 2, "33% Si 3s, 29% S 3p"], [10.7, 18.8, 2, "88% S 3p"], [13.7, 22.0, 2, "52% S 3p"], [14.5, 45.8, 2, "37% F 2p, 33% S 3p"], [15.9, 77.7, 2, "92% F 2p"], [16.2, 63.6, 2, "71% F 2p"], [18.4, 59.9, 2, "65% F 2p"], [23.2, 12.0, 2, "67% S 3s"], [37.1, 102.8, 2, "87% F 2s"], [673.8, 1012.9, 2, "100% F 1s", "DFT's"]], "BEB_cross_section_Å²": {"10 eV": 0.0422, "12 eV": 0.587, "15 eV": 1.61, "20 eV": 3.51, "30 eV": 6.1, "50 eV": 8.0, "70 eV": 8.31, "100 eV": 7.97, "200 eV": 6.24, "500 eV": 3.64, "1000 eV": 2.2}, "its_peak": {"eV": 69, "Å²": 8.31}, "BEB_rate_coefficient_for_Maxwellian_electrons_m³_per_s": {"kT = 2 eV": 2.8e-16, "kT = 3 eV": 2.1e-15, "kT = 5 eV": 1.3e-14, "kT = 10 eV": 6.3e-14}, "agreement": "Its first level, at 9.75 eV, is 1% above ωB97M-V's vertical ionisation energy. Its peak is 8% above that on Hartree–Fock's levels, and its rate at kT = 3 eV is 2% above theirs."}, "in_ωB97M-V": {"dipole_moment_D": 1.6, "mean_polarisability_Å³": 7.84}, "atoms_in_ωB97X-D3(BJ)_Å": "Si 0.000 0.000 0.000; F 1.389 -0.720 0.407; S 0.747 1.992 -0.168; H -0.463 2.469 -0.497", "run_times": ["ωB97X-D3(BJ) relaxations of a neutral species, with its vibrations, and its single points in four functionals and with spin–orbit coupling, and its ions at that structure, its Hartree–Fock orbitals and its dipole in small fields, in PySCF (4 atoms): 126 s on 4 vCPUs (AMD EPYC).", "ωB97X-D3(BJ) single points of a neutral and its cation, with the neutral's Hartree–Fock orbitals and G0W0 levels, in PySCF (4 atoms): 11 s on 4 vCPUs (AMD EPYC)."]}